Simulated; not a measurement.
{"formula": "BaZn2AlSn", "space_group": "I4mm", "property": "Mössbauer parameters", "of": {"nucleus": "119Sn"}, "method": {"name": "r²SCAN", "program": "dft", "known_error": "In our tests its isomer shifts missed 27 measured ones by 0.12 mm/s on average, and its splittings were typically a quarter off, and too large for tin(II)."}, "notes": ["The parameters are for atoms at rest. Velocities are for the γ ray of 23.87 keV. The splitting has the sign of eQVzz, for the excited level's tabulated quadrupole moment Q of −132 mb (Stone, IAEA, INDC(NDS)-0833, 2021).", "The isomer shift is against CaSnO₃ or SnO₂, from the density at the nucleus by a straight line that is fitted to the measured shifts of 27 sites. How well it ranks similar crystals hasn't been tested.", "Spin–orbit coupling is left out, which can move the gradients at and beside Sn. In our tests it moved some heavy elements' by next to nothing, and Bi's in Bi₂Se₃ by over half."], "values": {"sites": {"Sn": {"isomer_shift_mm_per_s": 1.93, "quadrupole_splitting_mm_per_s": -0.22, "Vzz_1e21_V_per_m2": 2.6, "asymmetry": 0, "Vzz_axis": "along c (towards a neighbouring Al)"}}}, "structure": {"cell": {"a": 4.64, "c": 11.208}, "sites": [["Ba", "2a", 0, 0, 0], ["Zn", "4b", 0, 0.5, 0.2358], ["Al", "2a", 0, 0, 0.6234], ["Sn", "2a", 0, 0, 0.3729]], "relaxed_in": "r²SCAN", "starting_structure": "a calculated one from the Open Quantum Materials Database"}, "ground_state": {"method": "r²SCAN", "program": "dft", "energy_above_hull_meV_per_atom": 34, "magnetic_order": "none"}, "notes_on_the_results": {"notes": ["By Löwdin's projections, Sn's valence shell holds 1.47 s and 3.39 p electrons, of which the p orbital along the axis of Vzz holds 1.06 electrons, and the two across it 1.17 each on average. These counts move charge from anions to cations, so they compare only between sites with like neighbours, and to about 0.03 electron. In our tests an imbalance of under 0.2 electron followed the gradient poorly. In a few test crystals an s electron was worth about +3.6 mm/s of shift, and a p electron −0.4."]}, "run_times": {"this_property": ["r²SCAN single point with electric field gradients (5 atoms, 3,888 k-points): 15 s on 16 vCPUs (AMD EPYC).", "r²SCAN single point with electric field gradients (5 atoms, 1,600 k-points): 23 s on 4 vCPUs (AMD EPYC).", "r²SCAN single point (5 atoms, 864 k-points): 19 s on 4 vCPUs (AMD EPYC).", "Together these used 6.8 vCPU-minutes."]}}